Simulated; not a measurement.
{"formula": "Na2Se", "space_group": "Fm-3m", "property": "the band gap in LAK, TASK, mTASK or HLE17, semilocal stand-ins for a hybrid", "method": {"name": "a meta-GGA made for gaps, starting from the crystal as relaxed in r²SCAN+rVV10", "program": "VASP 6.6.1", "settings": {"functional": "mTASK"}, "run_in": "mTASK", "in_general": "Each meta-GGA is self-consistent on the ground state's structure and magnetic order, without spin–orbit coupling. In our tests against measured gaps, mean errors for s–p semiconductors and wide-gap insulators were: TASK +0.1 and −0.5 eV, mTASK +0.4 and +0.5, LAK −0.2 and −2.4, HLE17 −0.3 and −1.7, and r²SCAN −0.6 and −2.5. All were low for oxides with empty d shells, and TASK averaged −0.7 in oxides and fluorides. VASP gives the levels, and our own scripts find the band edges. Any check in GPAW calls Libxc through a wrapper of our own for LAK and HLE17, and makes some of its PAW files afresh.", "caveats": ["Where Na or a heavier alkali is a main cation, and any other metal is Bi or of groups 1 and 2, mTASK can make a gap far too wide."]}, "notes": ["Where Na or a heavier alkali is a main cation, and any other metal is Bi or of groups 1 and 2, mTASK can make a gap far too wide. TASK gives CsK₂Sb 2.9 eV, and mTASK 3.4, for a measured 1.2 (as quoted by Aryal et al., 2025). In our 19 such crystals to which r²SCAN gives under 3.5 eV, TASK lay 1.1 eV over HSE06 on average, though HSE06 may itself be too low."], "structure": {"cell": {"a": 6.751}, "sites": [["Na", "8c", 0.25, 0.25, 0.25], ["Se", "4a", 0, 0, 0]], "relaxed_in": "r²SCAN+rVV10", "starting_structure": "a measured one from the Crystallography Open Database"}, "values": {"band_gap_in_mTASK_in_eV": 5.65, "excess_of_the_least_direct_gap_over_the_band_gap_in_mTASK_in_eV": 0}, "notes_on_the_results": {"notes": ["Band gap in mTASK, by VASP, on the structure that r²SCAN+rVV10 gave: 5.65 eV, direct, at Γ.", "Band gap in r²SCAN+rVV10 itself, by our DFT code in the ground state: 2.63 eV, direct, at Γ."]}, "run_times": {"this_calculation": ["VASP, mTASK ground state and band-edge search (3 atoms, 5×5×5 k-mesh): 34 s on 16 vCPUs (AMD EPYC)."]}}